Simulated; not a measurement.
{"film": "amorphous In–Zn oxide (In:Zn = 1:1)", "defect": "none", "method": "Plane-wave PAW DFT in VASP 6.6.1, with the potentials In_d, Ga_d_GW, Zn, O and H, at 450 eV, in a periodic amorphous cell of about 72 metal atoms, made self-consistent at the one k-point (¼, ¼, ¼). Each run begins with a rough one in PBEsol, which in a charged cell gives a BRMIX warning, as it starts from neutral atoms. Every run is a single point at a structure that r²SCAN relaxed in our DFT code, in a cell that a learned potential had quenched. r²SCAN and LAK are meta-GGAs, and HSE06 is a screened hybrid. A quadrupole coupling, as NMR sees it, is C_Q = eQV_zz/h, where V_zz is the largest principal value in size of the electric field gradient at the nucleus, with the atoms at rest and no spin. η is that tensor's asymmetry, from 0 to 1, and near 1 the sign of C_Q means little. Q is 2.85783 for ²H, −25.58 for ¹⁷O, 772 for ¹¹⁵In, 107 for ⁷¹Ga and 122 for ⁶⁷Zn, in mb (Pyykkö, Mol. Phys. 116, 1328, 2018), the last good to 8%. The cores are frozen, so their polarisation is left out. Semicore r²SCAN frees the s and p shells under the metals' d shells, with their _sv_GW potentials at 520 eV. In, Ga and Zn count as bonded to O within 2.65, 2.35 and 2.5 Å, and to H within 2.45, 2.2 and 2.25, and H to O within 1.3.", "film's_making": "The film is modelled by 7 cubic, periodic and stoichiometric cells of 162 atoms, with no surface and no hydrogen of their own. A learned potential cooled each from a melt, at 10 K/ps from 1,900 to 700 K, at no pressure. 5 more of this film's cells were dropped for beginning to crystallise. r²SCAN relaxed the cells to zero pressure, though a cube keeps a shear stress of about 1 GPa, and aged them: it put a vacancy (neutral, and +2) or a proton at each O, or a hydride beside each metal atom, relaxed, undid that and relaxed again, and kept any form that was over 0.04 eV lower with no O–O or metal–metal bond. A wider search can still find lower ones. A sputtered or ALD film isn't made so, and its structure may differ.", "known_errors": "Against PySCF's r²SCAN with all electrons in 11 small molecules, the gradients at In, Ga and Zn were on average 10 to 12% too small with the usual potentials, and 2 to 4% with semicore ones, which free the next s and p shells. With either they were about 4% too small at O, and 3% too large at H. In four cells of amorphous InGaZnO₄, semicore potentials raised In's by 10%, Ga's by 9% and Zn's by 4%. No value here is corrected for that. In five defects' cells with the usual potentials, a cutoff of 600 eV or four k-points moved an element's in r²SCAN by under 1% on average. No larger cell was tried, and no second code has repeated a film.", "lab_check": "Against seven measured couplings of Zn, Ga and O in crystalline oxides and hydroxides, r²SCAN's median miss was 20%, which misses our bar of 15%, LAK's 20% and HSE06's 18%. r²SCAN's were 20 to 26% too small at three Ga, 43% at the one Zn, and up to 17% too large at three O. With semicore potentials, which we tried afterwards, its median miss was 18%. We found none at In or H, or in a film.", "series": "Quadrupole couplings: perfect cells of amorphous In–Zn oxide (In:Zn = 1:1)", "cell": {"name": "cell 5", "atoms": "In36 Zn36 O90", "side_Å": 12.79, "film's_density_g/cm³": 6.32}, "¹¹⁵In": {"columns": "the atom (and its neighbours), its shortest and longest bonds in Å, C_Q in MHz in r²SCAN, LAK, HSE06 and semicore r²SCAN, and η in r²SCAN", "rows": ["0 (6 O) 2.14 2.26 -80 -80 -86 -86 0.69", "1 (6 O) 2.08 2.47 232 231 244 243 0.84", "2 (5 O) 2.02 2.29 -299 -294 -320 -322 0.18", "3 (6 O) 2.12 2.55 99 98 103 -107 0.77", "4 (6 O) 2.10 2.27 -118 -117 -122 -121 0.53", "5 (6 O) 2.11 2.40 -207 -205 -218 -216 0.60", "6 (6 O) 2.10 2.35 153 152 161 169 0.43", "7 (6 O) 2.09 2.59 -238 -237 -250 -253 0.36", "8 (6 O) 2.12 2.42 -59 -58 -61 -58 0.86", "9 (6 O) 2.08 2.32 -182 -179 -191 -204 0.83", "10 (5 O) 2.04 2.32 -271 -270 -289 -281 0.75", "11 (6 O) 2.11 2.31 -99 -99 -106 -121 0.94", "12 (5 O) 2.06 2.31 143 141 151 162 0.94", "13 (5 O) 2.05 2.31 105 104 111 101 0.81", "14 (6 O) 2.11 2.34 -82 -81 -88 -95 0.52", "15 (6 O) 2.08 2.45 156 154 164 175 0.56", "16 (6 O) 2.11 2.31 199 199 206 207 0.62", "17 (6 O) 2.08 2.26 -188 -186 -198 -203 0.55", "18 (4 O) 2.06 2.09 -207 -204 -219 -234 0.58", "19 (6 O) 2.17 2.45 -119 -117 -127 -131 0.88", "20 (5 O) 2.03 2.54 361 357 381 380 0.58", "21 (6 O) 2.10 2.32 167 166 177 172 0.62", "22 (5 O) 2.09 2.32 -203 -202 -214 -222 0.81", "23 (6 O) 2.07 2.33 -213 -212 -228 -224 0.81", "24 (5 O) 2.03 2.36 -331 -330 -352 -351 0.34", "25 (6 O) 2.09 2.51 244 243 256 273 0.08", "26 (5 O) 2.03 2.18 -156 -155 -166 -176 0.50", "27 (5 O) 2.06 2.24 -139 -139 -147 -151 0.77", "28 (6 O) 2.13 2.29 172 169 179 -192 0.96", "29 (5 O) 2.08 2.23 93 92 97 110 0.96", "30 (5 O) 2.08 2.19 177 175 185 199 0.88", "31 (5 O) 2.06 2.17 -71 -71 -77 -81 0.50", "32 (5 O) 2.07 2.20 -81 -80 -86 -91 0.10", "33 (5 O) 2.08 2.25 -247 -245 -261 -266 0.88", "34 (5 O) 2.09 2.27 -270 -269 -283 -292 0.75", "35 (5 O) 2.08 2.28 248 244 261 277 0.36"], "mean_size_of_C_Q_MHz": {"all": {"r²SCAN": 178, "LAK": 177, "HSE06": 188, "semicore r²SCAN": 193}, "the 16 with 5 O": {"r²SCAN": 200, "LAK": 198, "HSE06": 211, "semicore r²SCAN": 216}, "the 19 with 6 O": {"r²SCAN": 158, "LAK": 157, "HSE06": 167, "semicore r²SCAN": 171}}}, "⁶⁷Zn": {"columns": "the atom (and its neighbours), its shortest and longest bonds in Å, C_Q in MHz in r²SCAN, LAK, HSE06 and semicore r²SCAN, and η in r²SCAN", "rows": ["36 (4 O) 1.95 2.04 17.6 18.0 17.7 19.3 0.34", "37 (4 O) 1.88 2.14 26.4 26.7 26.9 26.2 0.68", "38 (4 O) 1.91 2.21 36.3 37.2 36.8 38.1 0.71", "39 (4 O) 1.91 2.25 36.7 37.5 37.2 38.4 0.49", "40 (4 O) 1.93 2.05 16.8 17.1 17.1 16.9 0.45", "41 (4 O) 1.94 2.11 19.0 19.4 19.5 19.4 0.20", "42 (5 O) 1.96 2.20 -15.2 -15.7 -15.7 -14.5 0.10", "43 (5 O) 1.96 2.15 14.4 14.7 14.5 15.0 0.52", "44 (5 O) 1.90 2.43 22.5 23.1 23.1 22.7 0.86", "45 (3 O) 1.87 1.93 51.3 52.2 52.1 52.9 0.23", "46 (4 O) 1.92 2.10 18.5 19.0 19.2 18.9 0.48", "47 (4 O) 1.96 2.08 -15.5 -15.9 -16.2 -15.5 0.65", "48 (4 O) 1.87 2.08 -30.6 -30.8 -32.5 -31.5 0.23", "49 (4 O) 1.93 2.08 -17.1 -17.5 -17.9 -17.5 0.33", "50 (4 O) 1.95 2.07 -22.8 -23.2 -23.7 -23.8 0.32", "51 (4 O) 1.84 2.06 -27.6 -27.7 -29.1 -28.2 0.44", "52 (5 O) 1.90 2.34 23.0 23.4 23.3 22.9 0.66", "53 (5 O) 1.99 2.36 20.3 20.8 20.7 21.2 0.04", "54 (4 O) 1.95 2.07 -16.1 -16.3 -16.7 -17.7 0.29", "55 (4 O) 1.90 2.06 -23.3 -23.6 -24.7 -24.9 0.55", "56 (4 O) 1.85 1.99 -22.9 -23.0 -23.9 -22.2 0.77", "57 (4 O) 1.98 2.08 15.8 16.1 -16.1 16.9 0.94", "58 (4 O) 1.90 2.03 18.2 18.7 18.5 17.7 0.86", "59 (5 O) 2.04 2.18 -10.4 -10.7 -10.5 -11.1 0.68", "60 (4 O) 1.90 2.03 23.4 23.8 23.7 24.7 0.68", "61 (4 O) 1.89 2.08 -27.0 -27.1 -28.6 -28.3 0.52", "62 (4 O) 1.91 2.30 36.4 37.1 37.0 37.3 0.27", "63 (4 O) 1.94 2.10 19.6 20.1 20.3 20.1 0.20", "64 (4 O) 1.98 2.03 19.0 19.4 19.2 20.0 0.14", "65 (4 O) 1.91 2.01 -13.6 -13.9 -14.2 13.8 0.96", "66 (4 O) 1.89 2.05 -20.6 -20.7 -21.4 -22.1 0.92", "67 (4 O) 1.92 2.04 21.3 21.7 21.5 22.4 0.80", "68 (4 O) 1.91 2.03 15.8 16.1 16.1 15.7 0.56", "69 (4 O) 1.87 2.11 31.1 31.6 31.8 31.2 0.48", "70 (4 O) 1.95 1.99 12.2 12.6 12.7 13.3 0.63", "71 (4 O) 1.92 2.07 -17.9 -18.2 -18.6 -18.1 0.98"], "mean_size_of_C_Q_MHz": {"all": {"r²SCAN": 22.1, "LAK": 22.5, "HSE06": 22.7, "semicore r²SCAN": 22.8}, "the 29 with 4 O": {"r²SCAN": 22.0, "LAK": 22.4, "HSE06": 22.7, "semicore r²SCAN": 22.8}, "the 6 with 5 O": {"r²SCAN": 17.6, "LAK": 18.1, "HSE06": 18.0, "semicore r²SCAN": 17.9}}}, "¹⁷O": {"columns": "the atom (and its neighbours), its shortest and longest bonds in Å, C_Q in MHz in r²SCAN, LAK, HSE06 and semicore r²SCAN, and η in r²SCAN", "rows": ["72 (In2Zn2) 1.96 2.24 -3.41 -3.22 -3.54 -3.39 0.59", "73 (In3Zn) 2.07 2.20 -2.34 -2.22 -2.48 -2.33 0.29", "74 (In3Zn) 2.05 2.40 3.82 3.54 4.08 3.82 0.53", "75 (InZn3) 1.97 2.23 -1.77 -1.70 -1.87 -1.77 0.48", "76 (In2Zn2) 1.95 2.47 4.54 4.13 4.82 4.54 0.41", "77 (InZn3) 2.00 2.20 -3.12 -3.00 -3.27 -3.11 0.51", "78 (In4) 2.08 2.59 2.66 2.38 2.86 2.65 0.86", "79 (In2Zn2) 1.98 2.31 1.70 1.54 1.86 1.71 0.57", "80 (InZn3) 1.93 2.11 -1.49 -1.40 -1.61 -1.48 0.58", "81 (In3Zn) 1.99 2.29 2.86 2.64 3.00 2.85 0.64", "82 (In2Zn2) 1.94 2.27 -0.86 -0.84 -0.87 -0.86 0.93", "83 (In4) 2.09 2.31 -3.38 -3.17 -3.60 -3.35 0.86", "84 (In4) 2.18 2.25 -2.39 -2.19 -2.56 -2.37 0.39", "85 (In2Zn3) 2.14 2.35 1.79 1.68 1.85 1.78 0.73", "86 (In2Zn) 1.97 2.08 2.66 2.46 2.86 2.66 0.13", "87 (In2Zn2) 1.98 2.27 -2.01 -1.82 -2.26 -2.01 0.87", "88 (In3Zn) 2.00 2.26 -2.04 -1.90 -2.22 -2.04 0.54", "89 (In2Zn2) 1.98 2.23 -2.23 -2.10 -2.31 -2.22 0.48", "90 (In2Zn2) 2.05 2.12 -2.95 -2.75 -3.18 -2.93 0.72", "91 (In4) 2.06 2.51 -2.42 -2.25 -2.56 -2.39 0.59", "92 (In3Zn) 2.03 2.54 2.94 2.76 3.08 2.93 0.54", "93 (In3Zn) 1.95 2.32 2.98 2.79 3.16 2.97 0.79", "94 (In2Zn2) 1.92 2.24 -1.18 -1.08 -1.26 -1.17 0.80", "95 (InZn2) 1.88 2.04 3.52 3.29 3.68 3.51 0.36", "96 (In3Zn) 1.99 2.34 -2.54 -2.45 -2.59 -2.52 0.85", "97 (In2Zn2) 1.96 2.22 3.77 3.58 3.93 3.77 0.79", "98 (In3Zn) 2.07 2.30 3.52 3.36 3.71 3.51 0.05", "99 (InZn3) 1.96 2.14 -1.83 -1.77 -1.93 -1.83 0.30", "100 (InZn2) 1.91 2.11 4.41 3.96 4.64 4.41 0.39", "101 (In3Zn) 1.94 2.42 4.21 3.98 4.37 4.20 0.84", "102 (Zn4) 1.93 2.11 -3.79 -3.61 -3.95 -3.77 0.26", "103 (In2Zn2) 1.90 2.19 1.71 1.53 1.86 1.72 0.65", "104 (InZn3) 1.91 2.21 2.06 1.95 2.14 2.05 0.85", "105 (InZn2) 1.87 2.03 4.52 4.16 4.75 4.51 0.82", "106 (In3Zn) 1.89 2.23 -2.27 -2.20 -2.29 -2.26 0.46", "107 (In2Zn2) 1.97 2.27 2.28 2.14 2.46 2.29 0.82", "108 (In2Zn2) 1.90 2.31 1.57 1.41 1.68 1.57 0.25", "109 (In2Zn2) 2.02 2.17 2.10 1.89 2.21 2.09 0.57", "110 (In2Zn2) 1.94 2.16 -2.49 -2.42 -2.65 -2.49 0.25", "111 (In3Zn) 1.96 2.23 -1.65 -1.56 -1.76 -1.65 0.62", "112 (Zn4) 1.90 2.36 2.38 2.31 2.49 2.38 0.36", "113 (In2Zn) 1.95 2.15 2.92 2.70 3.14 2.92 0.10", "114 (In3Zn) 1.99 2.28 -1.92 -1.85 -2.07 -1.92 0.53", "115 (In2Zn2) 2.04 2.22 1.73 1.69 1.74 1.71 0.35", "116 (InZn3) 1.92 2.08 3.36 3.23 3.46 3.35 0.56", "117 (In3) 2.09 2.17 -3.68 -3.50 -3.87 -3.67 0.68", "118 (In3Zn) 2.00 2.25 -2.69 -2.45 -2.89 -2.68 0.30", "119 (In2Zn2) 1.90 2.21 -1.31 -1.25 -1.34 -1.29 0.63", "120 (In2Zn2) 1.99 2.20 -3.29 -3.06 -3.58 -3.28 0.32", "121 (In2Zn2) 2.00 2.21 1.26 1.18 1.38 1.27 0.35", "122 (In4) 2.21 2.30 -1.93 -1.87 -2.03 -1.92 0.47", "123 (In3Zn) 2.06 2.16 -3.43 -3.26 -3.61 -3.41 0.50", "124 (InZn3) 1.93 2.11 -1.65 -1.54 -1.71 -1.64 0.87", "125 (In3) 2.02 2.32 6.01 5.51 6.34 5.99 0.34", "126 (In4) 2.09 2.32 2.63 2.35 2.86 2.62 0.79", "127 (InZn2) 1.84 2.09 5.10 4.71 5.29 5.09 0.59", "128 (In2Zn) 1.92 2.11 3.29 3.04 3.49 3.28 0.42", "129 (InZn2) 1.87 2.11 5.14 4.88 5.27 5.14 0.56", "130 (In2Zn2) 1.97 2.32 2.81 2.61 2.95 2.80 0.67", "131 (In3Zn) 1.93 2.31 2.22 2.12 2.25 2.18 0.51", "132 (In2Zn) 1.99 2.14 5.04 4.57 5.33 5.04 0.37", "133 (In3) 2.08 2.12 6.26 5.79 6.55 6.25 0.37", "134 (In2Zn2) 2.01 2.36 2.09 2.04 2.15 2.08 0.24", "135 (In4) 2.12 2.45 -1.54 -1.40 -1.68 -1.54 0.60", "136 (In2Zn2) 1.98 2.24 -4.15 -3.88 -4.43 -4.14 0.49", "137 (Zn3) 1.91 1.95 -3.86 -3.65 -4.01 -3.84 0.84", "138 (In3Zn) 1.99 2.20 1.46 -1.26 1.63 1.45 0.94", "139 (In2Zn2) 1.98 2.12 3.34 3.13 3.52 3.33 0.16", "140 (In2Zn2) 2.08 2.12 2.49 2.38 2.67 2.49 0.45", "141 (In3Zn) 1.98 2.45 -2.15 -2.00 -2.35 -2.14 0.91", "142 (In2Zn2) 1.97 2.31 2.53 2.24 2.72 2.51 0.93", "143 (In2Zn) 1.85 2.08 3.45 3.02 3.74 3.46 0.75", "144 (In3Zn) 1.99 2.24 3.89 3.63 4.11 3.88 0.82", "145 (In3) 2.11 2.13 3.57 3.26 3.82 3.57 0.27", "146 (InZn4) 2.04 2.21 1.32 1.22 1.39 1.32 0.24", "147 (Zn4) 1.92 2.01 -2.72 -2.70 -2.78 -2.71 0.57", "148 (In4) 2.09 2.29 -2.74 -2.55 -2.89 -2.71 0.91", "149 (In3Zn) 1.90 2.28 -2.12 -2.08 -2.19 -2.10 0.72", "150 (InZn3) 1.93 2.19 2.40 2.31 2.49 2.40 0.84", "151 (In4) 2.07 2.26 -1.48 -1.31 -1.61 -1.47 0.61", "152 (InZn2) 1.89 2.06 -3.21 -2.99 -3.41 -3.21 0.66", "153 (InZn3) 1.93 2.29 -2.66 -2.51 -2.77 -2.65 0.26", "154 (In2Zn2) 1.95 2.34 -3.47 -3.20 -3.76 -3.46 0.86", "155 (InZn3) 1.91 2.17 1.81 1.77 1.82 1.80 0.65", "156 (In3Zn) 1.94 2.55 -1.37 -1.29 -1.47 -1.38 0.81", "157 (In2Zn2) 2.00 2.16 2.95 2.78 3.09 2.94 0.32", "158 (InZn3) 1.89 2.21 2.39 2.19 2.53 2.37 0.33", "159 (In2Zn3) 1.91 2.43 1.62 -1.56 1.64 1.61 0.98", "160 (In2Zn2) 1.97 2.24 -1.06 -1.00 -1.10 -1.07 0.90", "161 (In4) 2.09 2.33 -3.35 -3.14 -3.54 -3.33 0.07"], "mean_size_of_C_Q_MHz": {"all": {"r²SCAN": 2.74, "LAK": 2.56, "HSE06": 2.9, "semicore r²SCAN": 2.74}, "the 16 with 3 metals": {"r²SCAN": 4.16, "LAK": 3.84, "HSE06": 4.39, "semicore r²SCAN": 4.16}, "the 71 with 4 metals": {"r²SCAN": 2.47, "LAK": 2.32, "HSE06": 2.62, "semicore r²SCAN": 2.46}, "the 3 with 5 metals": {"r²SCAN": 1.58, "LAK": 1.49, "HSE06": 1.63, "semicore r²SCAN": 1.57}}}, "run_times": ["r²SCAN ground state, with core levels and field gradients, in VASP (162 atoms): 1,143 s on 16 vCPUs (AMD EPYC).", "LAK ground state, with core levels and field gradients, in VASP (162 atoms): 929 s on 16 vCPUs (AMD EPYC).", "HSE06 ground state, with core levels and field gradients, in VASP (162 atoms): 2,212 s on 16 vCPUs (Intel Xeon).", "semicore r²SCAN ground state, with core levels and field gradients, in VASP (162 atoms): 2,158 s on 16 vCPUs (AMD EPYC)."]}